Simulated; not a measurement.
{"formula": "SnMo5O8", "space_group": "P2_1/c", "property": "relaxed structure and formation energy", "method": {"name": "r²SCAN+U (U = 2.7 eV on Mo)", "program": "our DFT code", "known_error": "On oxides and halides with a U in our tests, it missed measured formation enthalpies by 0.03 eV per atom and volumes by 1% on average. Its competing phases and elements may have used any of our builds. Put on one zero, their energies agreed within 0.13 meV per atom in nine of ten, but about one magnetic run in fifty ended in another state."}, "notes": ["DFT took every step of the relaxation. No distortion of lower symmetry was looked for, except any that an order of spins or orbitals brings, so the crystal may be unstable against one.", "The values with spin–orbit coupling rest on a further run, with no atom moved and the spins started along c. All the others leave it out.", "The hull is built from a list of measured and predicted phases of these elements, in the same method. Most of those were relaxed by a learned potential and then loosely by DFT, which in a few left the potential's cell as it was.", "The energies of the metals with a U, and of O₂, F₂ and Cl₂, each have a shift that is fitted to measured formation enthalpies.", "A label such as Mo1 counts that element's sites, in the structure's order.", "The formation energy is relative to grey Sn, Mo's fitted energy and O₂'s fitted energy.", "Our list of phases has no other structure of this formula, so none was compared.", "In r²SCAN+U, our DFT code puts Mo₂O₃, of which our lists have no measured sample, 0.2 eV per Mo below a mixture of Mo and MoO₂, with the metal at its fitted energy. VASP, whose U acts on other orbitals, puts it 0.1 eV above. So the energy of a reaction in which trivalent Mo changes its valence is unsure by a few tenths of an eV per Mo, which can bear on the energy above the hull.", "The gap in r²SCAN+U may be too narrow, but a U on Mo or W can also open a gap in a crystal that is really a metal.", "r²SCAN+U can choose the wrong magnetic order, or give one to a crystal that really has none."], "caution": "Some of these results are doubtful; see the notes after them.", "structure": {"cell": {"a": 8.017, "b": 9.545, "c": 10.185, "beta": 109.49}, "sites": [["Sn", "4e", 0.1997, 0.0449, 0.4748], ["Mo", "4e", 0.1213, 0.6266, 0.4791], ["Mo", "4e", 0.0973, 0.1226, 0.8074], ["Mo", "4e", 0.2984, 0.6403, 0.2816], ["Mo", "4e", 0.3056, 0.1212, 0.122], ["Mo", "4e", 0.511, 0.6265, 0.588], ["O", "4e", 0.096, 0.5086, 0.1419], ["O", "4e", 0.1016, 0.7355, 0.818], ["O", "4e", 0.0913, 0.2365, 0.983], ["O", "4e", 0.0937, 0.0011, 0.1444], ["O", "4e", 0.2965, 0.2447, 0.7774], ["O", "4e", 0.3128, 0.754, 0.1175], ["O", "4e", 0.4889, -0.0068, 0.7517], ["O", "4e", 0.4923, 0.2532, 0.5807]], "relaxed_in": "r²SCAN+U (U = 2.7 eV on Mo)", "before_relaxation": {"source": "a calculated one from the Open Quantum Materials Database", "space_group": "P2_1/c", "cell": {"a": 7.538, "b": 9.292, "c": 9.992, "beta": 109.75}, "sites": [["Sn", "4e", 0.2338, 0.0186, 0.4778], ["Mo", "4e", 0.1093, 0.6138, 0.483], ["Mo", "4e", 0.1172, 0.1169, 0.82], ["Mo", "4e", 0.3094, 0.6301, 0.2982], ["Mo", "4e", 0.3239, 0.1223, 0.116], ["Mo", "4e", 0.4986, 0.6218, 0.5852], ["O", "4e", 0.0979, 0.505, 0.1498], ["O", "4e", 0.0996, 0.7438, 0.8253], ["O", "4e", 0.1036, 0.247, 0.9815], ["O", "4e", 0.1167, 0.0005, 0.1707], ["O", "4e", 0.2968, 0.2488, 0.7807], ["O", "4e", 0.2982, 0.7499, 0.1191], ["O", "4e", 0.485, 0.0032, 0.7345], ["O", "4e", 0.4948, 0.2309, 0.5675]]}}, "values": {"formation_energy_eV_per_atom": -1.566, "energy_above_hull_meV_per_atom": 259, "band_gap_eV": 0.82, "gap_is_direct": true, "least_direct_gap_eV": 0.82, "density_g_per_cm3": 6.57, "volume_Å3_per_atom": 13.12, "magnetic_order": "antiferromagnetic", "kind_of_order_is_decided_in_this_method": false, "net_moment_μB_per_formula_unit": 0.0, "formation_energy_with_spin_orbit_eV_per_atom": -1.563, "band_gap_with_spin_orbit_eV": 0.81, "dimensions_of_bonding": 3, "is_polar": false, "nearest_neighbours_Å": {"Mo–O": 1.99, "Sn–O": 2.19}, "neighbours": {"Sn": "3 O (1 at 2.19, 1 at 2.27 and 1 at 2.30 Å) [SnO₃ trigonal pyramid]", "Mo1": "5 O at 2.05 to 2.15 Å and 4 Mo at 2.83 to 2.95 Å [MoO₅ square pyramid]", "Mo2": "5 O at 1.99 to 2.12 Å and 4 Mo at 2.92 to 3.08 Å [MoO₅ square pyramid]", "Mo3 and Mo4": "5 O at 2.03 to 2.17 Å and 5 Mo at 2.83 to 3.08 Å [MoO₅ square pyramid]", "Mo5": "4 O (1 at 2.03, 2 at 2.06 and 1 at 2.07 Å) and 7 Mo at 2.95 to 3.04 Å", "O1": "2 Mo at 2.10 and 2.17 Å and 2 Sn at 2.19 and 2.30 Å", "O2, O5, O6, O7 and O8": "3 Mo at 1.99 to 2.10 Å", "O3": "3 Mo (1 at 2.11, 1 at 2.13 and 1 at 2.14 Å) and 1 Sn at 2.27 Å", "O4": "4 Mo (2 at 2.12, 1 at 2.13 and 1 at 2.15 Å)"}, "shortest_distances_of_other_pairs_Å": {"Sn–Mo": 3.44, "Sn–Sn": 3.51}, "lowest_mixture_of_other_formulas": [{"formula": "Mo2O3", "space_group": "R-3c", "share_of_atoms": 0.893, "formation_energy_eV_per_atom": -1.926, "structure_is_by_analogy": true}, {"formula": "SnO2", "space_group": "P4_2/mnm", "share_of_atoms": 0.054, "formation_energy_eV_per_atom": -1.968, "structure_is_from": "the Materials Project"}, {"formula": "Sn", "share_of_atoms": 0.054}], "energy_above_that_mixture_meV_per_atom": 259, "lower_form_from_a_second_start": {"space_group": "P2_1/c", "cell": {"a": 8.043, "b": 9.68, "c": 10.25, "beta": 109.56}, "sites": [["Sn", "4e", 0.1966, 0.0492, 0.4752], ["Mo", "4e", 0.1145, 0.6367, 0.481], ["Mo", "4e", 0.1046, 0.1217, 0.8076], ["Mo", "4e", 0.2927, 0.6339, 0.2829], ["Mo", "4e", 0.3036, 0.1222, 0.1199], ["Mo", "4e", 0.5076, 0.6262, 0.592], ["O", "4e", 0.0934, 0.5075, 0.139], ["O", "4e", 0.0859, 0.7496, 0.8207], ["O", "4e", 0.0951, 0.2424, 0.9801], ["O", "4e", 0.0805, -0.0015, 0.1341], ["O", "4e", 0.2961, 0.2464, 0.777], ["O", "4e", 0.2964, 0.7674, 0.122], ["O", "4e", 0.4811, -0.0133, 0.7498], ["O", "4e", 0.492, 0.2613, 0.5806]]}}, "notes_on_the_results": {"notes": ["Through its 3 O, Sn shares an edge with 1 Sn, and corners with 7 Mo. Through its 4 to 5 O, each Mo shares edges with 0 to 3 Mo, and corners with 0 to 3 Sn and 6 to 8 Mo (Mo–O–Mo 85 to 173°).", "Started from a learned potential's guess instead, DFT relaxes the crystal into another form, with space group P2_1/c and 13.43 Å³ per atom, which is 26 meV per atom lower, and which the energy above the hull doesn't count. That form is antiferromagnetic, with moments of up to 1.50 μB within atomic spheres.", "Neighbours in that form: Sn has 3 O (2 at 2.18 and 1 at 2.27 Å) [SnO₃ trigonal pyramid]. Mo1 has 5 O at 1.92 to 2.13 Å and 4 Mo at 2.85 to 3.05 Å [MoO₅ square pyramid]. Mo2 has 5 O at 2.06 to 2.14 Å and 4 Mo at 2.94 to 3.06 Å [MoO₅ square pyramid]. Mo3 and Mo4 have 5 O at 2.03 to 2.20 Å and 5 Mo at 2.85 to 3.06 Å [MoO₅ square pyramid]. Mo5 has 4 O at 2.06 to 2.10 Å and 7 Mo at 2.94 to 3.06 Å. O1 has 2 Mo at 2.11 and 2.16 Å and 2 Sn at 2.18 and 2.27 Å. O2, O5 and O6 have 3 Mo at 1.92 to 2.15 Å. O3 has 3 Mo (1 at 2.12, 1 at 2.14 and 1 at 2.15 Å) and 1 Sn at 2.18 Å. O4 has 4 Mo (1 at 2.10, 2 at 2.13 and 1 at 2.20 Å). O7 and O8 have 3 Mo at 2.03 to 2.09 Å. The shortest Sn–Mo distance is 3.47 Å and Sn–Sn 3.50 Å.", "The other values and the later notes are of the crystal, and not of that form.", "The relaxed crystal is itself among the listed phases, one from the Materials Project, and the Materials Project or the COD lists a sample in its space group.", "The magnetic order is undecided, since a last start reached a state below the one that is given, and no other orders were tried there.", "Relaxed from the opposed order's symmetrised structure and larger moments, the crystal reaches a state with opposed spins that lies 26 meV per Mo below the state that is given, with a gap of about 0.9 eV. That shifts atoms by up to 0.27 Å, and the gain includes any tilts or other moves that come with it. So it would distort, and the values are the undistorted crystal's.", "Occupations of the d shells' natural orbitals, out of 1 for each spin, with U = 2.7 eV on Mo: Mo1, majority 0.94, 0.89, 0.88, 0.37, 0.32 and minority 0.32, 0.28, 0.21, 0.17, 0.14; Mo2, majority 0.97, 0.92, 0.71, 0.41, 0.31 and minority 0.34, 0.28, 0.18, 0.15, 0.13; Mo3, majority 0.97, 0.92, 0.72, 0.42, 0.32 and minority 0.35, 0.28, 0.16, 0.15, 0.13; Mo4, majority 0.97, 0.93, 0.70, 0.42, 0.32 and minority 0.34, 0.29, 0.17, 0.15, 0.14. Other sites are left out.", "The electrons with a U may settle in several states, and this is the lowest that a search found in this cell.", "The band gap is direct, at a point near k = (0.19, 0.13, −0.46). The conduction bands are as low at the zone-boundary point k = (0, 0, 0.5), to within 0.01 eV. Here k is in the reciprocal axes of the conventional cell.", "A U works against bonds between atoms of Mo or W, and favours moments in their place. In our tests the U stretched the Mo–Mo pairs of four halides 0.6 to 0.7 Å beyond their measured lengths, which r²SCAN alone missed by 0.2 to 0.3. It stretched two other crystals' by 0.2, and left several as they were. In this crystal, atoms of Mo or W have moments, and their polyhedra share edges or faces. Not all such neighbours really bond. But if these do, their moments, their couplings and the gap may be false, and a form with shorter bonds may be more stable. An oxide may also seem much more stable than it is: of 36 with such moments, the U lowered the energy above the hull in 28, and by over 100 meV per atom in 11."]}, "run_times": {"relaxation_and_ground_state": ["The learned potential PET-MAD, first guess at the structure, which DFT may not use (56 atoms): 27 s on 4 vCPUs (AMD EPYC).", "Our DFT code, r²SCAN+U single point, 38 runs (spin-polarised): from 13 s (56 atoms, 16 k-points) to 3.2 min (56 atoms, 24 k-points, light settings) on one H100 GPU, summing to 54 min.", "Our DFT code, r²SCAN+U single point, 11 runs (56 atoms, spin-polarised, light settings): from 12 min (20 k-points) to 62 min (30 k-points) on 4 vCPUs, summing to 5.0 h.", "Our DFT code, r²SCAN+U single point, 60 runs (spin-polarised): from 74 s to 34 min (both of those: 56 atoms, 20 k-points, light settings) on 16 vCPUs, summing to 9.2 h.", "Our DFT code, r²SCAN+U single point, 9 runs (56 atoms, spin-polarised, light settings): from 6.6 min (24 k-points) to 15 min (30 k-points) on 32 vCPUs, summing to 82 min.", "Our DFT code, r²SCAN+U search for the lowest filling of the orbitals, 3 runs (56 atoms, spin-polarised, light settings): from 3.2 min to 9.5 min (both of those: 4 k-points) on 16 vCPUs, summing to 17 min.", "Our DFT code, r²SCAN+U search for the lowest filling of the orbitals, 2 runs (spin-polarised, light settings): 91 s (56 atoms, 4 k-points) and 20 min (112 atoms, 2 k-points) on 4 vCPUs.", "Our DFT code, r²SCAN+U search for the lowest filling of the orbitals, 2 runs (56 atoms, 4 k-points, spin-polarised, light settings): 47 to 77 s each on one H100 GPU.", "Our DFT code, r²SCAN+U single point, 66 runs: from 40 s (56 atoms, 30 k-points, light settings) to 13 min (56 atoms, 48 k-points, spin-polarised) on 4 vCPUs, summing to 4.1 h.", "Our DFT code, r²SCAN+U single point, 29 runs (spin-polarised): from 22 s (56 atoms, 24 k-points, light settings) to 2.8 min (56 atoms, 20 k-points, light settings) on 16 vCPUs, summing to 30 min.", "Our DFT code, r²SCAN+U single point, 21 runs (spin-polarised): from 4 s (56 atoms, 16 k-points) to 8 s (56 atoms, 30 k-points, light settings) on one H100 GPU, summing to 2.0 min.", "Our DFT code, r²SCAN+U relaxation, 12 runs: from 6 s (56 atoms, 24 k-points, spin-polarised, 2 steps) to 28 s (56 atoms, 24 k-points, spin-polarised, 13 steps) on one H100 GPU, summing to 2.7 min.", "Our DFT code, r²SCAN+U relaxation (56 atoms, 24 k-points, 11 steps): 3.4 min on 4 vCPUs (Intel Xeon 6975P-C).", "Our DFT code, r²SCAN+U relaxation, 16 runs: from 40 s (56 atoms, 24 k-points, spin-polarised, 2 steps) to 8.8 min (56 atoms, 60 k-points, spin-polarised, 14 steps) on 16 vCPUs, summing to 48 min.", "Our DFT code, r²SCAN+U single point, with its SCF unconverged, 12 runs (56 atoms, spin-polarised): from 19 min (24 k-points, light settings) to 82 min (20 k-points, light settings) on 4 vCPUs, summing to 10 h.", "Our DFT code, r²SCAN+U single point, with its SCF unconverged, 6 runs (spin-polarised, light settings): from 8.5 min (56 atoms, 30 k-points) to 37 min (112 atoms, 12 k-points) on 16 vCPUs, summing to 1.9 h.", "Our DFT code, r²SCAN+U relaxation (56 atoms, 24 k-points, spin-polarised, 9 steps): 12 min on 16 vCPUs (AMD EPYC).", "Our DFT code, r²SCAN+U relaxation, 3 runs (56 atoms, spin-polarised): from 2.7 min (24 k-points, 18 steps) to 18 min (30 k-points, 15 steps) on one H100 GPU, summing to 26 min.", "Our DFT code, r²SCAN+U relaxation, 2 runs (56 atoms, spin-polarised): 75 min (48 k-points, 18 steps) and 94 min (30 k-points, 15 steps) on 32 vCPUs (AMD EPYC).", "Our DFT code, r²SCAN+U relaxation, with its SCF unconverged, 2 runs (56 atoms, 30 k-points, spin-polarised): 60 s and 2.4 min (2 steps) on one H100 GPU.", "Our DFT code, r²SCAN+U relaxation, with its SCF unconverged (56 atoms, 48 k-points, spin-polarised): 7.7 min on 16 vCPUs (AMD EPYC 9R45).", "Our DFT code, r²SCAN+U single point with band energies, 2 runs (56 atoms, 48 k-points, spin-polarised): 2.9 min (bands at 76 k-points) and 3.0 min (bands at 53 k-points) on 16 vCPUs (AMD EPYC).", "Our DFT code, r²SCAN+U single point with band energies (56 atoms, 48 k-points, bands at 30 k-points, spin-polarised): 8 s on one H100 GPU.", "Our DFT code, r²SCAN+U single point with band energies (56 atoms, 20 k-points, bands at 16 k-points, spin-polarised): 2.9 min on 4 vCPUs (AMD EPYC 9R45).", "Our DFT code, r²SCAN+U+SOC single point with band energies (56 atoms, 20 k-points, bands at 16 k-points): 2.7 min on 16 vCPUs (AMD EPYC).", "Together these used 422 vCPU-hours and 90 min of an H100."]}}